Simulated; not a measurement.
{"formula": "La2MnAgC", "space_group": "P4/mmm", "property": "plasma frequency and Fermi velocity", "method": {"name": "r²SCAN", "program": "The DFT code and BoltzTraP2 26.3.1", "known_error": "In our tests on 28 metals, its plasma frequencies missed the measured ones by 13% in the median and were mostly too high, most of all in the magnets Fe and FeSn, at 1.7 and 2.6 times the measured."}, "notes": ["BoltzTraP2 interpolated the bands from 585 irreducible k-points. The sums over the Fermi surface are at 300 K, without spin–orbit coupling. The plasma frequency is Drude's, unscreened. All electrons are taken to have one mean free path λ, which isn't calculated. Correlations that make electrons heavier are left out.", "These are the figures of the magnetic order that is given, and can change much with that order.", "The remaining notes are on the crystal's structure and ground state.", "r²SCAN can give a metal moments that are too large, or that the real one lacks, and can choose the wrong order."], "structure": {"cell": {"a": 5.357, "c": 3.947}, "sites": [["La", "2e", 0, 0.5, 0.5], ["Mn", "1a", 0, 0, 0], ["Ag", "1c", 0.5, 0.5, 0], ["C", "1b", 0, 0, 0.5]], "relaxed_in": "r²SCAN", "starting_structure": "a calculated one from the Alexandria database"}, "values": {"plasma_frequency_eV": 2.81, "rms_fermi_velocity_1e5_m_per_s": 3.18, "resistivity_times_mean_free_path_1e-16_ohm_m2": 22.7, "lowest_plasma_frequency_eV": 2.15, "highest_plasma_frequency_eV": 3.09, "resistivity_times_mean_free_path_along_best_axis_1e-16_ohm_m2": 18.8, "resistivity_times_mean_free_path_along_worst_axis_1e-16_ohm_m2": 38.2}, "ground_state": {"method": "r²SCAN", "program": "dft", "energy_above_hull_meV_per_atom": 7, "magnetic_order": "antiferromagnetic"}, "notes_on_the_results": {"notes": ["The plasma frequency is 3.09 eV in the ab plane and 2.15 along c, with a root mean square of 2.81. On their own k-mesh, these sums have 0.68 states per eV and atom at the Fermi level.", "The resistivity times λ is 18.8 × 10⁻¹⁶ Ω m² in the ab plane and 38.2 along c, with a harmonic mean of 22.7."]}, "run_times": {"this_property": ["r²SCAN single point with band energies, 7 runs (10 atoms, 392 k-points, spin-polarised): from 14 s (bands at 42 k-points) to 40 s (bands at 585 k-points) on 16 vCPUs, summing to 3.3 min.", "BoltzTraP2, band interpolation and Boltzmann transport, 4 runs (10 atoms, 12 bands): from 3 s (42 irreducible k-points) to 5 s (585 irreducible k-points) on 4 vCPUs (AMD EPYC), summing to 14 s.", "Together these used 54 vCPU-minutes."]}}